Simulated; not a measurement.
{"formula": "La8As3PTe4", "space_group": "R-3m", "property": "orbital make-up of the electronic states", "method": {"name": "r²SCAN+rVV10, with Löwdin's projections of the states", "program": "our DFT code", "known_error": "In our tests on 61 crystals, our DFT code and VASP agreed within 0.05 eV on a centre and 1 point on a share nine times in ten, but another choice of orbitals often changes a share by 10 to 60% of itself, and typically moves a centre by 0.1 eV, or by 0.3 for an early metal's d and 0.7 for a metal's p."}, "notes": ["Our DFT code projects the states on free atoms' orbitals, made orthogonal by Löwdin's method, and our own script averages over energy, so counts and shares are approximate.", "A shell's centre is the mean energy of the middle 80% of its filled states, over all its element's atoms, and its marks are the means around their 10% and 90% points. Its count includes its share of the bonds, so a formally empty shell has one too.", "Energies are from the Fermi level, and states are counted down to −12 eV, or −17 for La 5d, As 4s, As 4p, P 3p, Te 5s and Te 5p. A shell may have gaps between its marks, so its centre is a mean and needn't be a level. Weight in a distant band can pull a mark far out, and the centre too.", "Densities of states are of both spins, and are converged to about 5%, except beside narrow peaks and in dips. Those at the Fermi level are averaged over about 0.1 eV, so beside a steep edge they take in its tail.", "The rest of the states lies in shells that aren't named, such as most elements' outer s, or in no orbital, as between the atoms. Most metals' empty p shells aren't projected on, so their neighbours' counts and shares take in part of that weight.", "The d shell of La is wide enough to take in part of the neighbours' states, so its weight in the filled states and at the Fermi level can be too high.", "The f shell of La is empty in the free atom, so its count is mixed in from other states, and its weight in the filled states and at the Fermi level depends much on the projection.", "These states are calculated without spin–orbit coupling, which would split Te 5p."], "values": {"filled_shells": {"La 5d": {"electrons_per_atom": 2.0, "centre_eV": null, "lower_mark_eV": null, "upper_mark_eV": -0.3}, "La 4f": {"electrons_per_atom": 0.2, "centre_eV": -2.26, "lower_mark_eV": -5.1, "upper_mark_eV": -0.2}, "As 4s": {"electrons_per_atom": 1.5, "centre_eV": -10.56, "lower_mark_eV": -10.6, "upper_mark_eV": -10.5}, "As 4p": {"electrons_per_atom": 3.8, "centre_eV": -2.59, "lower_mark_eV": -3.5, "upper_mark_eV": -2.2}, "P 3p": {"electrons_per_atom": 3.8, "centre_eV": -2.67, "lower_mark_eV": -3.5, "upper_mark_eV": -2.3}, "Te 5s": {"electrons_per_atom": 1.6, "centre_eV": -11.88, "lower_mark_eV": -12.0, "upper_mark_eV": -11.6}, "Te 5p": {"electrons_per_atom": 4.4, "centre_eV": -3.6, "lower_mark_eV": -4.4, "upper_mark_eV": -2.4}}, "states_at_the_fermi_level_per_eV_per_atom": 0.43, "mean_states_per_eV_per_atom_in_ranges_from_the_fermi_level": {"−1.5 to 0 eV": 0.17, "−0.3 to 0 eV": 0.42, "0 to 0.3 eV": 0.4, "0 to 1.5 eV": 0.83}, "shares_at_the_fermi_level_percent": {"La 5d": 77, "La 4f": 11, "Te 5p": 4, "As 4p": 3, "P 3p": 1, "the rest": 4}, "states_at_the_fermi_level_per_eV_per_atom_of_its_element": {"La 5d": 0.67, "La 4f": 0.096, "As 4s": 0.002, "As 4p": 0.062, "P 3p": 0.052, "Te 5s": 0.002, "Te 5p": 0.072}}, "structure": {"cell": {"a": 8.816, "c": 22.286}, "sites": [["La", "6c", 0, 0, 0.2412], ["La", "18h", 0.1647, 0.8353, 0.5737], ["As", "9d", 0.5, 0, 0.5], ["P", "3b", 0, 0, 0.5], ["Te", "3a", 0, 0, 0], ["Te", "9e", 0.5, 0, 0]], "relaxed_in": "r²SCAN+rVV10", "starting_structure": "a calculated one from the Alexandria database"}, "ground_state": {"method": "r²SCAN+rVV10", "program": "our DFT code", "energy_above_hull_meV_per_atom": 1, "magnetic_order": "none"}, "notes_on_the_results": {"notes": ["Part of La 5d lies far down, among the s bands, which pull its lower mark down to −8.3 eV, and can pull its centre too, which comes out at −2.96 eV, so neither is given as a value.", "Within 1.5 eV of the Fermi level the density of states, per eV and atom and averaged over about 0.1 eV, is highest (2.48) at the upper end of that range. Unaveraged, it is under 0.002, as in a gap or a very light band, from about −1.70 to −1.15 eV."]}, "run_times": {"this_property": ["Our DFT code, r²SCAN+rVV10 single point with density of states (16 atoms, 5×5×5 k-mesh, 9×9×9 k-mesh for the density of states): 68 s on 16 vCPUs (AMD EPYC)."]}}